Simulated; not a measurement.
{"formula": "Sr3SbBO3", "space_group": "P6_3/mmc", "property": "Mössbauer parameters", "of": {"nucleus": "121Sb"}, "method": {"name": "r²SCAN", "program": "dft", "known_error": "In our tests its isomer shifts missed 16 measured ones by 0.5 mm/s on average, and its quadrupole couplings missed 83 measured ones of various elements, three of them Sb's, by 10% in the median."}, "notes": ["The parameters are for atoms at rest. Velocities are for the γ ray of 37.13 keV. The coupling is eQVzz, for the ground level's tabulated quadrupole moment Q of −543 mb (Stone, IAEA, INDC(NDS)-0833, 2021).", "The isomer shift is against InSb, from the density at the nucleus by a straight line that is fitted to the measured shifts of 16 sites. In our tests that line put InSb itself at +0.47 mm/s, and not at zero. How well it ranks similar crystals hasn't been tested.", "Spin–orbit coupling is left out, which can move the gradients at and beside Sb. In our tests it moved some heavy elements' by next to nothing, and Bi's in Bi₂Se₃ by over half.", "The remaining notes are on the crystal's structure and ground state.", "The gap in r²SCAN is typically 20 to 30% too narrow, by our tests.", "With spin–orbit coupling a gap in r²SCAN is usually too narrow, so it needn't be nearer the real one than the gap without."], "structure": {"cell": {"a": 5.344, "c": 13.673}, "sites": [["Sr", "2b", 0, 0, 0.25], ["Sr", "4f", "1/3", "2/3", 0.6112], ["Sb", "2a", 0, 0, 0], ["B", "2c", "1/3", "2/3", 0.25], ["O", "6h", 0.4829, 0.9658, 0.25]], "relaxed_in": "r²SCAN", "starting_structure": "a calculated one, made by putting other elements into a structure from the Materials Project or the Crystallography Open Database and relaxing it with the learned potential PET-OMat"}, "values": {"sites": {"Sb": {"isomer_shift_mm_per_s": 1.76, "quadrupole_coupling_mm_per_s": 0.68, "Vzz_1e21_V_per_m2": -1.56, "asymmetry": 0, "Vzz_axis": "along c (towards a neighbouring Sr)"}}}, "ground_state": {"method": "r²SCAN", "program": "dft", "energy_above_hull_meV_per_atom": 0, "magnetic_order": "none"}, "notes_on_the_results": {"notes": ["By Löwdin's projections, Sb's valence shell holds 1.46 s and 4.14 p electrons, of which the p orbital along the axis of Vzz holds 1.36 electrons, and the two across it 1.39 each on average. These counts move charge from anions to cations, so they compare only between sites with like neighbours, and to about 0.03 electron. In our tests an imbalance of under 0.2 electron followed the gradient poorly. In a few test crystals an s electron was worth about −19 mm/s of shift, and a p electron +1."]}, "run_times": {"this_property": ["r²SCAN single point with electric field gradients (16 atoms, 147 k-points): 10 s on 4 vCPUs (AMD EPYC).", "r²SCAN single point (16 atoms, 147 k-points): 15 s on 4 vCPUs (AMD EPYC).", "Together these used 1.7 vCPU-minutes."]}}